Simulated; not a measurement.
{"fragment": "MoI3", "formula": "MoI3", "face": "Mo₅Si₃(110)", "about": "Part of a network of reactions for the thermal atomic layer deposition of Mo5Si3 on itself. The slab was cut from the crystal at rev-vdW-DF2's lattice (a = 9.661, c = 4.905 Å), and is 6.8 Å thick, with its lowest 39% of atoms held and Si outermost. In rev-vdW-DF2 it had the lowest surface energy of 18 endings of 3 low-index faces that aren't polar, each in its smallest cell, at chemical potentials midway between those of the film's equilibria with its two neighbouring solids. In rev-vdW-DF2's tests of this slab with Cl, CO and an adatom, a finer k-mesh than the energies' moved an energy of adsorption by up to 0.01 eV (0.7%), a wider cell (where the site was the same) by 0.010 eV (0.5%), and more held layers by 0.11 eV (5.8%), where the percentages are of those energies' mean size.", "method": "Plane-wave PAW DFT. rev-vdW-DF2 made the structures and vibrations, from starts that learned potentials proposed, and r²SCAN+rVV10, optB88-vdW and RPBE are single points on those structures. optB88-vdW is close kin to rev-vdW-DF2, so their agreement shows little, and RPBE has no dispersion, so it binds large fragments too weakly. A star marks what is adsorbed. Each fragment is alone in its cell on a clean face, where a film that grows is crowded and rough. Energies are electronic, with no zero-point energy unless they say so. The slab is Mo30Si24, with its lowest 21 atoms held, in a cell of 1.01 nm² by 22.5 Å, with a dipole correction. Its k-mesh is 2×2 shifted for structures and 3×3 for energies, which are extrapolated from a Gaussian smearing of 0.2 eV. Each energy had a search for lower electronic states. rev-vdW-DF2's also tested for a magnet, and the other methods have spin only where it found one. Free molecules and solids were relaxed in rev-vdW-DF2 too, in cells and meshes of their own, and each method has one cutoff for them and the slab. Atoms count as bonded within 1.22 times the sum of their covalent radii plus 0.1 Å, and hollows of different stacking aren't told apart. Wavenumbers are with the slab held still, so by the reduced mass the stretch of a bond to one of its atoms is too low, by up to about half where that atom is much the lighter.", "search": "The learned potential PET-MAD relaxed 112 starts, which were made by docking it at random sites. It then tried 64 changes to the lowest. Another learned potential relaxed 144 more starts. DFT relaxed 2 of the proposed structures.", "known_errors": ["Against 9 binding energies of H, O and small molecules on Ru, Rh and Ir, derived from measurements, the mean absolute error was 0.33 eV (29% of the mean size) in rev-vdW-DF2, 0.49 (43%) in r²SCAN+rVV10, 0.33 (29%) in optB88-vdW and 0.29 (25%) in RPBE. In rev-vdW-DF2, all of them were too strong. RPBE's error is mostly that of NH₃ and two alkanes, which it binds too weakly or not at all. In rev-vdW-DF2, 7 differences between them of over 0.2 eV (0.61 on average) were 25% off, and 100% had the right sign. So rev-vdW-DF2 missed our pass mark (0.2 eV and 25%, with differences under 50% off and 85% right in sign). Trends between faces are barely tested. No measured case had a halogen, a precursor or a large ligand, or was on Mo or a compound.", "In all 26 whole reactions that were checked against tabulated enthalpies (of metal halides, carbonyls and RuO₄), all four methods put the way from the gaseous precursor to the film too far uphill, by a mean 1.6 to 1.9 eV a molecule (47% to 57% of the mean size). Their spread doesn't show this error, and how it's shared among the steps is unknown.", "A random 75 early fragments were searched again, about three times as hard and from another seed. In rev-vdW-DF2 that found a state over 0.1 eV lower (3% of a mean formation energy) in 6 of them, by at most 0.8 eV. The larger ones among them had had about 50 to 65 starts on PET-MAD, where later ones have 112."], "first_starts_that_became_something_else_on_PET-MAD": {"MoI2* + I*": 3}, "adsorption_energy_eV": {"reaction": "MoI3(g) → MoI3*", "unpaired_electrons_in_the_gas": 3, "rev-vdW-DF2": -5.9, "r²SCAN+rVV10": -5.73, "optB88-vdW": -5.68, "RPBE": -3.92, "range": "1.98 eV, 37% of their mean size (0.22 eV without RPBE)", "signs": "agree"}, "formation_energy_eV": {"reaction": "Mo(solid) + 3 HI(g) → MoI3* + 1.5 H2(g)", "rev-vdW-DF2": -5.02, "r²SCAN+rVV10": -5.31, "optB88-vdW": -5.09, "RPBE": -3.58, "range": "1.73 eV, 36% of their mean size (0.29 eV without RPBE)", "signs": "agree"}, "desorption": {"about": "Whole, by detailed balance with an ideal gas, assuming that every collision sticks with no barrier, on 15 sites a nm². It may react sooner. The adsorbate's atoms vibrate harmonically on a rigid slab, with imaginary modes and those under 50 cm⁻¹ raised to that, which understates the entropy of what is loosely bound.", "°C": [200, 300, 400], "rev-vdW-DF2_zero_point_change_on_adsorbing_eV": 0.03, "free_energy_of_adsorption_at_10_Pa_eV": {"rev-vdW-DF2": [-4.33, -4.02, -3.71], "r²SCAN+rVV10": [-4.16, -3.85, -3.54], "optB88-vdW": [-4.11, -3.8, -3.49], "RPBE": [-2.36, -2.04, -1.74]}, "log10_rate_constant_per_s": {"rev-vdW-DF2": [-42.6, -31.8, -24.3], "r²SCAN+rVV10": [-40.7, -30.3, -23.0], "optB88-vdW": [-40.2, -29.9, -22.6], "RPBE": [-21.5, -14.4, -9.5], "range": [21.1, 17.4, 14.8], "range_without_RPBE": [2.4, 1.9, 1.7]}}, "in_rev-vdW-DF2": {"bonded": "Mo to 3 Mo and 3 Si; I to 2 Mo (×2)", "bonds_to_the_slab_Å": {"Mo1–Si(s)": [2.44, 2.44, 2.44], "Mo1–Mo(s)": [2.92, 2.96, 2.96], "I2–Mo(s)": [2.79, 2.85], "I4–Mo(s)": [2.78, 2.85]}, "own_bonds_Å": {"Mo1–I2": 2.92, "Mo1–I3": 2.77, "Mo1–I4": 2.92}, "bader_charge_e": -0.56, "bader_charges_e": {"Mo1": 0.43, "I2": -0.28, "I3": -0.43, "I4": -0.28}, "work_function_eV": {"clean": 4.92, "with_it": 5.22}, "d_band_centre_of_the_bonded_atoms_when_clean_eV": -0.34, "largest_move_of_a_slab_atom_Å": 0.16, "wavenumbers_cm-1": "28 36 61 68 88 88 103 125 128 168 208 220", "structure_Å": "Mo1 0.00 0.00 0.79; I2 0.63 -2.74 1.58; I3 0.63 0.68 3.39; I4 -2.78 0.43 1.57; Mo(s) 0.60 0.65 -2.00; Si(s) -1.09 -1.18 -1.05; Mo(s) 1.64 -1.84 -0.86; Mo(s) -1.96 1.50 -0.86; Si(s) 2.26 0.62 0.09; Si(s) 0.45 2.30 0.09; Mo(s) -0.19 -3.82 -0.93; Mo(s) -3.80 -0.47 -0.93"}, "run_times": ["a search for a fragment's poses with the learned potential PET-MAD (58 atoms): 441 s on 16 vCPUs (Intel Xeon).", "relaxations with a learned potential, and not DFT (58 atoms): 25 s on one shared H100.", "rev-vdW-DF2 relaxation of a slab, 3 runs (54 to 58 atoms): 20 to 102 s each on 16 vCPUs (AMD EPYC, Intel Xeon).", "rev-vdW-DF2 single point on a slab, with a search for lower electronic states, 3 runs (54 to 58 atoms): 14 to 183 s each on 16 vCPUs (AMD EPYC, Intel Xeon).", "r²SCAN+rVV10 single point on a slab, with a search for lower electronic states, 2 runs (54 to 58 atoms): 91 to 105 s each on 16 vCPUs (AMD EPYC, Intel Xeon).", "optB88-vdW single point on a slab, with a search for lower electronic states, 2 runs (54 to 58 atoms): 19 to 60 s each on 16 vCPUs (AMD EPYC, Intel Xeon).", "RPBE single point on a slab, with a search for lower electronic states, 2 runs (54 to 58 atoms): 16 to 39 s each on 16 vCPUs (AMD EPYC).", "rev-vdW-DF2 force constants of an adsorbate by finite differences in the DFT code (58 atoms): 225 s on 16 vCPUs (AMD EPYC)."]}